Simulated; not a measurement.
{"material": "amorphous AlTaO₄ on GaAs", "family": "amorphous insulators on silicon, germanium and other cubic channels", "design": {"channel": "GaAs", "host": "Al", "guest": "Ta", "share": 0.5, "nitrogen": 0}, "what": "one periodic stack of amorphous AlTaO₄ and GaAs(001), with two interfaces", "formula": "Al23Ga48Ta23As40O104", "method": "A stack is periodic, with two abrupt interfaces on GaAs(001), and has no native oxide, interlayer, hydrogen or fixed charge. Both of the channel's faces end in Ga. The insulator has just enough extra anions to take the electrons of the faces' cut bonds. The insulator was melted and quenched between the faces by the learned potential PET-MAD, with every mass set to 25 u, under restraints that keep the channel whole, its back bonds free of anions, the anions apart and the film unpolarised. Then r²SCAN relaxed it for up to about eight steps at one k-point, with the channel's inner planes held, and lined up the two sides by the potentials at their atoms. The insulator's edges are medians over 6 cells of the glass alone, which PET-MAD quenched and r²SCAN relaxed. They are from PBE0 with 1/ε∞ of exact exchange, in one snapshot of PET-MAD's zero-point and 300 K vibrations. The channel's edges are HSE06's at r²SCAN's lattice, with the valence edge raised as spin–orbit coupling raises r²SCAN's. The code is our DFT code, but for the channel's lattice and spin–orbit shift and the glass's ε∞, which are VASP's.", "check_against_measurements": {"summary": "This method failed its check, against internal photoemission from one group on 12 channels and photoemission from seven groups on silicon. Between channels, a change in the insulator's conduction edge over the channel's valence edge was 0.68 eV off (root mean square), where 0.5 was allowed and predicting no change gives 0.70. A change of insulator was 0.69 eV off for electrons, against 0.64, and 0.87 for holes, against 0.92. Without silica, both were about twice as far off as predicting no change. Against internal photoemission, the conduction edges of insulators other than silica lay 0.5 eV too low on silicon, on average, and 0.5 eV too high on germanium. Barriers for holes were 0.7 eV too high on average, and Al₂O₃'s and HfO₂'s on silicon 0.9 to 2.3 eV too high. Nine of the alloy channels weren't compared, SiGe among them. The channel's gap, which the barrier for electrons subtracts, is unchecked, as are the density, the permittivity and the bonds.", "properties": {}}, "caveats": ["The potential feels no long-range field, and it sets where the ions near the interface end up, and so the interface's dipole. Melting eight pairs again in r²SCAN moved their mean barriers by up to 0.7 eV, and the standard errors leave that out.", "A stack has a gap if r²SCAN gives it over 0.3 eV at its one k-point. The others are averaged in, and the mean is unsound if they are the majority.", "By our own rule, a cell is partly crystallised if its cations' strongest Bragg peak is over half a perfect crystal's. Glassy ones have 0.15 to 0.4 of it, and some lie between.", "The hybrid's gaps of these glasses can miss those of real films by about 2 eV either way. Silica's is 9.9 eV against a measured 8.9 (Afanas'ev and Stesmans, 2000)."], "against_photoemission": "This very pair wasn't compared. In the check's Al₂O₃ on GaAs, the insulator's conduction edge over the channel's valence edge is 0.12 eV below one group's measured value, and the barrier for holes is 1.19 eV above what follows from that group's gap of the insulator. In the check's AlLaO₃ on GaAs, the insulator's conduction edge over the channel's valence edge is 0.48 eV above one group's measured value, and the barrier for holes is 0.13 eV below what follows from that group's gap of the insulator. This design may miss by another amount.", "this_stack": {"electron_barrier_ev": 1.715, "hole_barrier_ev": 3.414, "r2scan_gap_at_one_k_point_ev": 1.664}, "mean_of_all_stacks": {"electron_barrier_ev": 1.61, "hole_barrier_ev": 3.52, "percent_with_a_gap": 100.0}, "partly_crystallised": false, "strongest_bragg_peak_of_the_cations": 0.184, "mean_atom_of_the_channel_faces": {"bonds_to_insulator_anions": 2.125, "bonds_to_insulator_cations": 0.125, "bonds_along_the_face": 0.0, "share_with_under_four_bonds": 0.0}, "largest_force_left_ev_angstrom": 0.051, "quench_ps": 13.8, "structure_from_learned_potential": {"lattice_angstrom": [[11.336, 0.0, 0.0], [0.0, 11.336, 0.0], [0.0, 0.0, 32.83]], "sites_fractional": [["Ga", 0.0265, 0.0226, 0.4299], ["Ga", 0.235, 0.2602, 0.4295], ["Ga", 0.0155, 0.5448, 0.4403], ["Ga", 0.2382, 0.7471, 0.4406], ["Ga", 0.5177, 0.0474, 0.4291], ["Ga", 0.7284, 0.2379, 0.4219], ["Ga", 0.4952, 0.4454, 0.433], ["Ga", 0.7453, 0.7427, 0.4349], ["As", 0.116, 0.3951, 0.39], ["As", 0.3653, 0.1301, 0.3839], ["As", 0.1292, 0.8711, 0.3906], ["As", 0.3776, 0.6177, 0.3993], ["As", 0.6194, 0.3712, 0.3794], ["As", 0.8822, 0.1272, 0.3869], ["As", 0.6229, 0.8814, 0.3942], ["As", 0.8794, 0.6348, 0.391], ["Ga", 0.0018, 0.2583, 0.3452], ["Ga", 0.2503, 0.9967, 0.3446], ["Ga", 0.0023, 0.7534, 0.3455], ["Ga", 0.2536, 0.5046, 0.3477], ["Ga", 0.4918, 0.2447, 0.3413], ["Ga", 0.7519, 0.9975, 0.3464], ["Ga", 0.4982, 0.7488, 0.3499], ["Ga", 0.7538, 0.504, 0.3452], ["As", 0.125, 0.125, 0.3021], ["As", 0.375, 0.375, 0.3021], ["As", 0.125, 0.625, 0.3021], ["As", 0.375, 0.875, 0.3021], ["As", 0.625, 0.125, 0.3021], ["As", 0.875, 0.375, 0.3021], ["As", 0.625, 0.625, 0.3021], ["As", 0.875, 0.875, 0.3021], ["Ga", 0.0, 0.0, 0.259], ["Ga", 0.25, 0.25, 0.259], ["Ga", 0.0, 0.5, 0.259], ["Ga", 0.25, 0.75, 0.259], ["Ga", 0.5, 0.0, 0.259], ["Ga", 0.75, 0.25, 0.259], ["Ga", 0.5, 0.5, 0.259], ["Ga", 0.75, 0.75, 0.259], ["As", 0.125, 0.375, 0.2158], ["As", 0.375, 0.125, 0.2158], ["As", 0.125, 0.875, 0.2158], ["As", 0.375, 0.625, 0.2158], ["As", 0.625, 0.375, 0.2158], ["As", 0.875, 0.125, 0.2158], ["As", 0.625, 0.875, 0.2158], ["As", 0.875, 0.625, 0.2158], ["Ga", 0.0, 0.25, 0.1727], ["Ga", 0.25, 0.0, 0.1727], ["Ga", 0.0, 0.75, 0.1727], ["Ga", 0.25, 0.5, 0.1727], ["Ga", 0.5, 0.25, 0.1727], ["Ga", 0.75, 0.0, 0.1727], ["Ga", 0.5, 0.75, 0.1727], ["Ga", 0.75, 0.5, 0.1727], ["As", 0.125, 0.125, 0.1295], ["As", 0.375, 0.375, 0.1295], ["As", 0.125, 0.625, 0.1295], ["As", 0.375, 0.875, 0.1295], ["As", 0.625, 0.125, 0.1295], ["As", 0.875, 0.375, 0.1295], ["As", 0.625, 0.625, 0.1295], ["As", 0.875, 0.875, 0.1295], ["Ga", 0.0007, 0.9994, 0.0838], ["Ga", 0.2459, 0.2559, 0.0848], ["Ga", 0.9991, 0.5011, 0.0854], ["Ga", 0.2512, 0.7519, 0.0837], ["Ga", 0.4955, 0.0025, 0.087], ["Ga", 0.7509, 0.2541, 0.0868], ["Ga", 0.4996, 0.4965, 0.0853], ["Ga", 0.7577, 0.7465, 0.0887], ["As", 0.1074, 0.3686, 0.0426], ["As", 0.3705, 0.1242, 0.0431], ["As", 0.1292, 0.8824, 0.0358], ["As", 0.368, 0.6131, 0.0414], ["As", 0.6338, 0.378, 0.041], ["As", 0.8668, 0.1272, 0.042], ["As", 0.6256, 0.8658, 0.0501], ["As", 0.8818, 0.6367, 0.0416], ["Ga", 0.9904, 0.2185, 0.9892], ["Ga", 0.2206, 0.0369, 0.9891], ["Ga", 0.0361, 0.7217, 0.9934], ["Ga", 0.2211, 0.4984, 0.9985], ["Ga", 0.5246, 0.2227, 0.0039], ["Ga", 0.7365, 0.9923, 0.0052], ["Ga", 0.5156, 0.7303, 0.0077], ["Ga", 0.7351, 0.5362, 0.0001], ["O", 0.8369, 0.157, 0.8316], ["O", 0.8542, 0.1217, 0.6775], ["Ta", 0.1792, 0.3923, 0.827], ["Ta", 0.7099, 0.6993, 0.6524], ["O", 0.2967, 0.1674, 0.5149], ["O", 0.6655, 0.9527, 0.5339], ["O", 0.6565, 0.9758, 0.8234], ["O", 0.1501, 0.3109, 0.4768], ["Al", 0.7977, 0.258, 0.6612], ["O", 0.0687, 0.5603, 0.6363], ["O", 0.5947, 0.0645, 0.9822], ["O", 0.23, 0.7177, 0.8955], ["O", 0.1514, 0.0496, 0.6003], ["Ta", 0.1052, 0.915, 0.5715], ["O", 0.863, 0.3958, 0.8628], ["O", 0.5728, 0.0333, 0.607], ["O", 0.9181, 0.9467, 0.8811], ["O", 0.3824, 0.1135, 0.8647], ["O", 0.4991, 0.9917, 0.719], ["O", 0.4343, 0.8406, 0.8283], ["O", 0.1771, 0.3211, 0.6317], ["Ta", 0.8335, 0.9648, 0.518], ["Al", 0.112, 0.1702, 0.6288], ["Ta", 0.9532, 0.9517, 0.9354], ["O", 0.4893, 0.7583, 0.7519], ["O", 0.8171, 0.9126, 0.9656], ["O", 0.6447, 0.7749, 0.6018], ["O", 0.9492, 0.4865, 0.4888], ["O", 0.5332, 0.752, 0.5264], ["Ta", 0.7856, 0.0455, 0.7965], ["Ta", 0.6194, 0.3188, 0.9086], ["Al", 0.5712, 0.4262, 0.6807], ["O", 0.6859, 0.3087, 0.6945], ["O", 0.0193, 0.2536, 0.5323], ["Al", 0.2825, 0.0111, 0.4897], ["O", 0.6436, 0.5554, 0.6605], ["O", 0.8531, 0.6603, 0.6138], ["O", 0.5834, 0.9925, 0.8991], ["Ta", 0.0177, 0.4055, 0.6291], ["Ta", 0.4991, 0.9845, 0.8469], ["Ta", 0.6678, 0.3088, 0.7574], ["O", 0.7283, 0.8826, 0.7493], ["O", 0.1462, 0.0132, 0.521], ["Ta", 0.8797, 0.8084, 0.741], ["O", 0.1544, 0.1858, 0.9823], ["O", 0.8039, 0.3636, 0.4467], ["O", 0.9467, 0.1084, 0.9498], ["Ta", 0.7429, 0.4406, 0.4916], ["O", 0.9673, 0.6975, 0.7685], ["O", 0.6122, 0.1648, 0.4521], ["Ta", 0.4888, 0.9826, 0.9453], ["Ta", 0.4469, 0.2398, 0.4988], ["O", 0.0082, 0.7805, 0.9395], ["Ta", 0.5648, 0.8948, 0.5734], ["O", 0.5812, 0.3991, 0.4817], ["O", 0.3155, 0.6295, 0.5224], ["Ta", 0.3987, 0.0947, 0.7472], ["O", 0.6745, 0.6094, 0.4626], ["O", 0.1293, 0.5301, 0.8039], ["O", 0.1406, 0.9773, 0.9364], ["O", 0.0202, 0.338, 0.9456], ["Al", 0.6671, 0.6956, 0.5088], ["O", 0.6153, 0.8014, 0.6803], ["O", 0.0701, 0.8254, 0.619], ["Al", 0.0104, 0.6881, 0.6138], ["O", 0.8233, 0.5257, 0.9544], ["O", 0.2213, 0.7402, 0.7801], ["O", 0.323, 0.3261, 0.8061], ["O", 0.9806, 0.9091, 0.7117], ["O", 0.5427, 0.3537, 0.6296], ["O", 0.5996, 0.216, 0.8642], ["O", 0.7726, 0.3041, 0.9291], ["O", 0.3403, 0.482, 0.5957], ["O", 0.7361, 0.2358, 0.6111], ["Al", 0.1419, 0.6473, 0.5261], ["O", 0.1359, 0.612, 0.9734], ["Al", 0.4567, 0.255, 0.8411], ["O", 0.4294, 0.059, 0.4764], ["O", 0.1654, 0.0988, 0.4531], ["O", 0.0485, 0.2983, 0.8191], ["O", 0.3649, 0.5315, 0.7619], ["O", 0.3902, 0.6252, 0.8373], ["Al", 0.5685, 0.6066, 0.9244], ["O", 0.5664, 0.4374, 0.7353], ["O", 0.5568, 0.2105, 0.5442], ["O", 0.1213, 0.6549, 0.4693], ["Al", 0.3102, 0.488, 0.5439], ["O", 0.9058, 0.3747, 0.6675], ["O", 0.9173, 0.9934, 0.4705], ["O", 0.9111, 0.9176, 0.7969], ["O", 0.5215, 0.2755, 0.9521], ["O", 0.1949, 0.7919, 0.5461], ["O", 0.4121, 0.2546, 0.7314], ["O", 0.3747, 0.9131, 0.895], ["O", 0.6098, 0.6268, 0.9765], ["Al", 0.893, 0.3021, 0.823], ["O", 0.0032, 0.5552, 0.8999], ["O", 0.3456, 0.0669, 0.9498], ["O", 0.4056, 0.4395, 0.6787], ["Al", 0.8805, 0.2476, 0.5642], ["Ta", 0.568, 0.2018, 0.6002], ["Al", 0.3438, 0.4488, 0.9084], ["Ta", 0.3574, 0.3635, 0.633], ["O", 0.9258, 0.4355, 0.5813], ["O", 0.466, 0.8384, 0.9688], ["Ta", 0.3898, 0.7341, 0.8815], ["O", 0.7496, 0.583, 0.535], ["O", 0.3877, 0.3704, 0.5252], ["O", 0.541, 0.3231, 0.797], ["O", 0.8382, 0.1089, 0.5426], ["O", 0.4666, 0.0895, 0.8005], ["Ta", 0.9788, 0.0765, 0.7095], ["O", 0.9289, 0.1238, 0.7591], ["Al", 0.8729, 0.5789, 0.5667], ["O", 0.0458, 0.7509, 0.8472], ["O", 0.3972, 0.2069, 0.6131], ["O", 0.1019, 0.1452, 0.6807], ["O", 0.632, 0.4838, 0.9028], ["O", 0.7823, 0.3373, 0.5317], ["Ta", 0.2379, 0.0426, 0.8915], ["Al", 0.0784, 0.6895, 0.9006], ["O", 0.4026, 0.895, 0.5611], ["O", 0.4106, 0.5853, 0.9194], ["O", 0.3101, 0.8512, 0.4794], ["O", 0.4385, 0.3585, 0.8814], ["O", 0.0089, 0.6548, 0.5585], ["O", 0.9459, 0.8977, 0.5525], ["Al", 0.0579, 0.3914, 0.5103], ["Al", 0.0902, 0.6785, 0.801], ["O", 0.1426, 0.9828, 0.8504], ["O", 0.3927, 0.3134, 0.447], ["Al", 0.3679, 0.7769, 0.5262], ["O", 0.1548, 0.4863, 0.5363], ["Al", 0.1704, 0.2871, 0.9406], ["O", 0.5522, 0.7375, 0.8968], ["Al", 0.1364, 0.1728, 0.5067], ["Ta", 0.9027, 0.4326, 0.9168], ["Ta", 0.3742, 0.6818, 0.7828], ["O", 0.9784, 0.2321, 0.6094], ["Al", 0.4267, 0.3868, 0.7624], ["O", 0.2512, 0.0466, 0.7456], ["Al", 0.0092, 0.9027, 0.8406], ["O", 0.8057, 0.3561, 0.7807], ["O", 0.6909, 0.1427, 0.7603], ["O", 0.8309, 0.7208, 0.6947], ["Al", 0.5787, 0.863, 0.7276], ["O", 0.1878, 0.1978, 0.8977], ["O", 0.2106, 0.4342, 0.88], ["O", 0.2741, 0.3976, 0.9546], ["O", 0.7697, 0.8035, 0.4888]]}, "structure_after_r2scan": {"lattice_angstrom": [[11.336, 0.0, 0.0], [0.0, 11.336, 0.0], [0.0, 0.0, 32.83]], "sites_fractional": [["Ga", 0.0311, 0.0153, 0.4293], ["Ga", 0.2435, 0.2624, 0.4275], ["Ga", 0.0203, 0.5414, 0.4396], ["Ga", 0.2418, 0.7417, 0.4399], ["Ga", 0.5216, 0.0401, 0.4285], ["Ga", 0.7279, 0.2359, 0.4214], ["Ga", 0.5016, 0.4459, 0.4335], ["Ga", 0.7496, 0.7374, 0.4347], ["As", 0.1188, 0.3952, 0.3894], ["As", 0.3674, 0.1258, 0.3845], ["As", 0.1317, 0.8656, 0.3898], ["As", 0.3815, 0.6157, 0.3993], ["As", 0.6206, 0.3705, 0.3789], ["As", 0.8841, 0.1241, 0.388], ["As", 0.6277, 0.8776, 0.3941], ["As", 0.8824, 0.6311, 0.3909], ["Ga", 0.0013, 0.2573, 0.3457], ["Ga", 0.2488, 0.9951, 0.3444], ["Ga", 0.002, 0.7519, 0.345], ["Ga", 0.2555, 0.5057, 0.3471], ["Ga", 0.4913, 0.2442, 0.3414], ["Ga", 0.7533, 0.9978, 0.3463], ["Ga", 0.4988, 0.7483, 0.3495], ["Ga", 0.7548, 0.5037, 0.345], ["As", 0.125, 0.125, 0.3021], ["As", 0.375, 0.375, 0.3021], ["As", 0.125, 0.625, 0.3021], ["As", 0.375, 0.875, 0.3021], ["As", 0.625, 0.125, 0.3021], ["As", 0.875, 0.375, 0.3021], ["As", 0.625, 0.625, 0.3021], ["As", 0.875, 0.875, 0.3021], ["Ga", 0.0, 0.0, 0.259], ["Ga", 0.25, 0.25, 0.259], ["Ga", 0.0, 0.5, 0.259], ["Ga", 0.25, 0.75, 0.259], ["Ga", 0.5, 0.0, 0.259], ["Ga", 0.75, 0.25, 0.259], ["Ga", 0.5, 0.5, 0.259], ["Ga", 0.75, 0.75, 0.259], ["As", 0.125, 0.375, 0.2158], ["As", 0.375, 0.125, 0.2158], ["As", 0.125, 0.875, 0.2158], ["As", 0.375, 0.625, 0.2158], ["As", 0.625, 0.375, 0.2158], ["As", 0.875, 0.125, 0.2158], ["As", 0.625, 0.875, 0.2158], ["As", 0.875, 0.625, 0.2158], ["Ga", 0.0, 0.25, 0.1727], ["Ga", 0.25, 0.0, 0.1727], ["Ga", 0.0, 0.75, 0.1727], ["Ga", 0.25, 0.5, 0.1727], ["Ga", 0.5, 0.25, 0.1727], ["Ga", 0.75, 0.0, 0.1727], ["Ga", 0.5, 0.75, 0.1727], ["Ga", 0.75, 0.5, 0.1727], ["As", 0.125, 0.125, 0.1295], ["As", 0.375, 0.375, 0.1295], ["As", 0.125, 0.625, 0.1295], ["As", 0.375, 0.875, 0.1295], ["As", 0.625, 0.125, 0.1295], ["As", 0.875, 0.375, 0.1295], ["As", 0.625, 0.625, 0.1295], ["As", 0.875, 0.875, 0.1295], ["Ga", 0.0005, 0.9969, 0.0841], ["Ga", 0.2456, 0.2549, 0.085], ["Ga", 0.9988, 0.5005, 0.0853], ["Ga", 0.2503, 0.75, 0.0837], ["Ga", 0.4953, 0.0014, 0.0871], ["Ga", 0.7493, 0.2539, 0.087], ["Ga", 0.4991, 0.4951, 0.0855], ["Ga", 0.7585, 0.7455, 0.0885], ["As", 0.104, 0.3635, 0.0427], ["As", 0.3678, 0.1207, 0.0432], ["As", 0.1248, 0.8755, 0.0361], ["As", 0.3634, 0.6065, 0.0416], ["As", 0.6287, 0.3723, 0.0409], ["As", 0.8612, 0.1208, 0.0432], ["As", 0.6223, 0.8614, 0.0504], ["As", 0.8783, 0.6319, 0.0413], ["Ga", 0.984, 0.2091, 0.9908], ["Ga", 0.218, 0.0298, 0.9912], ["Ga", 0.0314, 0.7138, 0.9934], ["Ga", 0.2185, 0.4899, 0.9978], ["Ga", 0.5219, 0.2147, 0.0031], ["Ga", 0.7322, 0.9856, 0.0052], ["Ga", 0.5131, 0.7223, 0.0093], ["Ga", 0.7303, 0.5277, 0.0007], ["O", 0.8339, 0.1429, 0.8297], ["O", 0.8582, 0.1085, 0.6754], ["Ta", 0.177, 0.3791, 0.8239], ["Ta", 0.7146, 0.6869, 0.6513], ["O", 0.3042, 0.1615, 0.5121], ["O", 0.6755, 0.9425, 0.5344], ["O", 0.6507, 0.9685, 0.8218], ["O", 0.1553, 0.3009, 0.4744], ["Al", 0.8037, 0.246, 0.659], ["O", 0.0741, 0.5468, 0.6362], ["O", 0.5891, 0.0583, 0.9818], ["O", 0.2245, 0.7024, 0.8944], ["O", 0.1627, 0.0335, 0.6034], ["Ta", 0.1167, 0.9038, 0.5718], ["O", 0.8598, 0.3795, 0.8624], ["O", 0.5801, 0.0238, 0.6061], ["O", 0.9104, 0.9344, 0.8816], ["O", 0.3741, 0.1006, 0.8654], ["O", 0.4975, 0.9762, 0.721], ["O", 0.428, 0.8375, 0.8302], ["O", 0.1879, 0.3091, 0.6295], ["Ta", 0.8439, 0.953, 0.5179], ["Al", 0.1218, 0.1594, 0.6283], ["Ta", 0.9498, 0.9417, 0.9357], ["O", 0.4956, 0.7473, 0.7546], ["O", 0.8186, 0.9006, 0.9684], ["O", 0.6493, 0.7666, 0.6022], ["O", 0.9559, 0.4801, 0.4883], ["O", 0.5399, 0.7438, 0.5264], ["Ta", 0.7818, 0.0324, 0.7942], ["Ta", 0.612, 0.3084, 0.9068], ["Al", 0.5759, 0.4126, 0.6776], ["O", 0.6905, 0.2962, 0.6923], ["O", 0.0268, 0.2456, 0.5305], ["Al", 0.2874, 0.0034, 0.4884], ["O", 0.6523, 0.5414, 0.6592], ["O", 0.8603, 0.6496, 0.6131], ["O", 0.5767, 0.9796, 0.8993], ["Ta", 0.0252, 0.3921, 0.6279], ["Ta", 0.496, 0.9806, 0.8476], ["Ta", 0.669, 0.2976, 0.755], ["O", 0.7307, 0.8744, 0.7482], ["O", 0.1574, 0.0054, 0.5232], ["Ta", 0.883, 0.7991, 0.7399], ["O", 0.1479, 0.1766, 0.984], ["O", 0.8109, 0.3577, 0.4457], ["O", 0.9415, 0.0971, 0.9515], ["Ta", 0.7508, 0.4338, 0.4907], ["O", 0.9692, 0.6884, 0.7676], ["O", 0.6077, 0.1653, 0.4521], ["Ta", 0.4805, 0.9726, 0.9458], ["Ta", 0.4569, 0.2294, 0.4956], ["O", 0.0048, 0.7701, 0.9391], ["Ta", 0.5701, 0.8839, 0.572], ["O", 0.5891, 0.3939, 0.4815], ["O", 0.3245, 0.6199, 0.5195], ["Ta", 0.3986, 0.0853, 0.747], ["O", 0.6786, 0.6035, 0.4621], ["O", 0.1268, 0.5187, 0.8022], ["O", 0.135, 0.9669, 0.9379], ["O", 0.0129, 0.3264, 0.9462], ["Al", 0.6738, 0.6868, 0.5086], ["O", 0.6168, 0.7824, 0.6811], ["O", 0.079, 0.8122, 0.6188], ["Al", 0.0186, 0.6756, 0.6133], ["O", 0.8202, 0.5093, 0.956], ["O", 0.2224, 0.7295, 0.7815], ["O", 0.3225, 0.314, 0.8037], ["O", 0.9851, 0.899, 0.7113], ["O", 0.5512, 0.3429, 0.6265], ["O", 0.5906, 0.1991, 0.8635], ["O", 0.7636, 0.2923, 0.9283], ["O", 0.3474, 0.4784, 0.5929], ["O", 0.7465, 0.2264, 0.6085], ["Al", 0.1501, 0.6369, 0.5249], ["O", 0.1337, 0.6056, 0.9743], ["Al", 0.4531, 0.2429, 0.8377], ["O", 0.4367, 0.0476, 0.4764], ["O", 0.1683, 0.0838, 0.4539], ["O", 0.0459, 0.2844, 0.8179], ["O", 0.3661, 0.52, 0.7612], ["O", 0.3964, 0.6176, 0.8366], ["Al", 0.5597, 0.5942, 0.9253], ["O", 0.5672, 0.4255, 0.7323], ["O", 0.5681, 0.1968, 0.5408], ["O", 0.1253, 0.6504, 0.469], ["Al", 0.3208, 0.4778, 0.5403], ["O", 0.9136, 0.3596, 0.6665], ["O", 0.9258, 0.9806, 0.4705], ["O", 0.9085, 0.9061, 0.7968], ["O", 0.5172, 0.2719, 0.9516], ["O", 0.2051, 0.7785, 0.5466], ["O", 0.4147, 0.2431, 0.7296], ["O", 0.3657, 0.9012, 0.8979], ["O", 0.6032, 0.6163, 0.9774], ["Al", 0.8903, 0.2882, 0.822], ["O", 0.9972, 0.5428, 0.9007], ["O", 0.34, 0.0602, 0.9507], ["O", 0.4107, 0.4261, 0.6751], ["Al", 0.8881, 0.2379, 0.5627], ["Ta", 0.5771, 0.1898, 0.5965], ["Al", 0.3376, 0.4351, 0.9065], ["Ta", 0.3664, 0.3549, 0.6279], ["O", 0.9316, 0.4243, 0.5811], ["O", 0.4575, 0.8347, 0.9729], ["Ta", 0.3842, 0.7257, 0.8816], ["O", 0.7578, 0.575, 0.5346], ["O", 0.4012, 0.3581, 0.5256], ["O", 0.5435, 0.3161, 0.7951], ["O", 0.848, 0.0981, 0.542], ["O", 0.4613, 0.093, 0.8014], ["Ta", 0.9831, 0.0667, 0.7079], ["O", 0.9268, 0.1107, 0.757], ["Al", 0.8813, 0.5681, 0.5658], ["O", 0.0403, 0.7384, 0.847], ["O", 0.4073, 0.1977, 0.6084], ["O", 0.1056, 0.1419, 0.6808], ["O", 0.6264, 0.4746, 0.9027], ["O", 0.7906, 0.3297, 0.5305], ["Ta", 0.2305, 0.0309, 0.8923], ["Al", 0.0725, 0.677, 0.9003], ["O", 0.4079, 0.8866, 0.5603], ["O", 0.4032, 0.5716, 0.9189], ["O", 0.314, 0.8439, 0.4789], ["O", 0.4342, 0.3466, 0.879], ["O", 0.0184, 0.642, 0.5582], ["O", 0.9564, 0.8876, 0.5531], ["Al", 0.065, 0.3824, 0.5078], ["Al", 0.0897, 0.668, 0.8008], ["O", 0.1345, 0.9705, 0.8516], ["O", 0.398, 0.3155, 0.4466], ["Al", 0.3725, 0.7688, 0.5252], ["O", 0.1645, 0.4756, 0.5337], ["Al", 0.1629, 0.2747, 0.9418], ["O", 0.5425, 0.7295, 0.9005], ["Al", 0.1435, 0.1639, 0.5047], ["Ta", 0.8964, 0.4191, 0.9166], ["Ta", 0.3754, 0.6701, 0.7825], ["O", 0.9896, 0.22, 0.6074], ["Al", 0.4296, 0.3764, 0.7599], ["O", 0.2501, 0.0403, 0.7467], ["Al", 0.0017, 0.8905, 0.8412], ["O", 0.8052, 0.344, 0.7796], ["O", 0.6875, 0.1312, 0.7585], ["O", 0.8348, 0.7115, 0.6938], ["Al", 0.5813, 0.8495, 0.7275], ["O", 0.1802, 0.1859, 0.899], ["O", 0.207, 0.423, 0.8765], ["O", 0.2666, 0.3873, 0.953], ["O", 0.7773, 0.7943, 0.4889]]}, "definitions": "The barrier for holes is the channel's valence edge less the insulator's, and that for electrons is the insulator's conduction edge less the channel's. By our own rule, the glass's valence edge passes over one filled level for every 20 anions, which in oxides usually puts it 0.2 to 0.7 eV under the highest, and with nitrogen can put it further. Its conduction edge passes over up to as many empty levels that are spread over fewer than ten atoms.", "run_times": ["r²SCAN and HSE06 on the channel's crystal in our DFT code (8 atoms): 46 s on 16 vCPUs (Intel Xeon).", "melt, quench and vibrations of the glass with PET-MAD, 6 runs (108 atoms): 1,697 to 1,790 s each on 4 vCPUs (AMD EPYC).", "r²SCAN relaxation of the glass in our DFT code, 6 runs (108 atoms): 125 to 575 s each on 16 vCPUs (AMD EPYC).", "levels of the glass in our DFT code, once with HSE06 and twice with dielectric-dependent PBE0, 6 runs (108 atoms): 189 to 618 s each on 16 vCPUs (AMD EPYC, Intel Xeon).", "melt and quench of the insulator on the channel with PET-MAD, 10 runs (238 atoms): 614 to 1,431 s each on 16 vCPUs (AMD EPYC, Intel Xeon).", "r²SCAN relaxation of the stack in our DFT code, 10 runs (238 atoms): 242 to 661 s each on 16 vCPUs (AMD EPYC, Intel Xeon)."]}